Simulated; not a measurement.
{"material": "amorphous C₅₆B₃₅N₉ at 2.720 g/cm³", "nominal_atomic_percent": {"B": 35.0, "C": 56.0, "N": 9.0}, "how_its_cells_were_made": "Learned potentials (NEPs) cooled 6 melts of about 100 atoms (starting temperature 4500 to 4800 K) at 9.8 to 10 K/ps, at the stated density. Of several coolings of each, the amorphous one of lowest energy was annealed by the learned potential PET-MAD. The amorphous ones were 6 from NEP89. VASP, in r²SCAN+rVV10 without spin, then relaxed each glass's atoms at 0 K. Springs hindered gas molecules from forming while it was hot. The density is an input. So fast a quench leaves far more dangling bonds than a real film has, and the composition may really crystallise or unmix.", "cell": "Number 2 of 6. One cell's values scatter about the glass's.", "atoms_in_the_cell": {"B": 35, "C": 56, "N": 9}, "structure": {"method": "A learned potential's quench, last relaxed in r²SCAN+rVV10 by our DFT code.", "cubic_cell_side_angstrom": 8.957, "positions_angstrom": {"B": [[1.34, 6.26, 3.5], [3.03, 4.2, 3.58], [3.65, 1.4, 3.17], [2.84, 3.15, 1.39], [5.04, 3.48, 4.47], [8.03, 4.16, 6.86], [8.04, 0.84, 5.39], [7.67, 3.09, 4.56], [4.41, 2.71, 8.39], [5.74, 1.2, 0.36], [7.08, 7.91, 8.83], [3.27, 1.59, 6.37], [5.39, 3.18, 1.67], [7.48, 4.34, 2.67], [5.58, 3.14, 6.74], [4.33, 7.53, 0.64], [7.0, 3.3, 8.71], [8.67, 8.54, 2.89], [1.35, 3.3, 7.42], [1.18, 0.6, 6.8], [6.08, 7.79, 4.76], [4.17, 5.64, 2.14], [7.29, 6.62, 6.82], [5.27, 0.48, 7.34], [5.99, 5.58, 0.6], [0.8, 6.87, 7.02], [4.13, 4.98, 0.25], [0.17, 4.54, 1.75], [1.43, 5.43, 8.73], [5.23, 6.9, 7.65], [8.84, 1.41, 8.63], [7.84, 2.0, 1.96], [0.94, 2.72, 5.41], [7.95, 6.78, 1.49], [3.03, 5.45, 7.13]], "C": [[2.37, 5.77, 5.7], [1.43, 1.23, 0.18], [7.77, 5.25, 1.38], [5.08, 4.65, 6.7], [4.65, 1.88, 6.99], [6.6, 0.37, 8.22], [4.63, 5.46, 7.77], [8.17, 2.51, 0.47], [8.69, 8.94, 6.55], [7.17, 4.84, 0.02], [3.54, 8.88, 0.75], [5.95, 6.82, 6.02], [1.22, 1.81, 7.78], [3.24, 7.76, 4.2], [5.48, 5.54, 5.67], [8.56, 7.43, 6.17], [6.7, 2.9, 2.6], [2.35, 6.89, 6.88], [4.56, 8.25, 4.22], [3.31, 3.67, 8.93], [3.98, 5.5, 3.64], [1.18, 1.38, 2.51], [0.16, 6.11, 8.24], [2.06, 8.87, 0.52], [7.95, 4.64, 4.24], [6.8, 5.46, 3.79], [5.92, 1.16, 4.28], [8.65, 7.01, 4.7], [7.97, 0.54, 7.78], [1.05, 5.11, 5.59], [3.48, 3.21, 4.6], [1.97, 6.39, 0.91], [0.28, 3.16, 1.17], [6.24, 2.57, 4.1], [3.18, 8.08, 6.75], [0.78, 7.83, 3.74], [5.36, 5.05, 4.3], [1.43, 5.49, 2.09], [2.27, 4.29, 8.07], [2.57, 2.52, 5.36], [4.06, 2.26, 1.96], [5.83, 7.1, 0.28], [7.22, 6.95, 3.85], [2.21, 0.82, 3.24], [0.53, 3.97, 6.28], [0.18, 5.55, 4.54], [1.45, 2.28, 1.33], [4.5, 8.14, 7.13], [7.85, 5.48, 7.77], [3.45, 6.35, 0.98], [2.86, 6.32, 4.32], [1.3, 7.71, 0.63], [2.06, 8.54, 3.89], [8.77, 7.31, 0.23], [2.25, 4.33, 2.34], [4.37, 1.0, 1.09]], "N": [[5.12, 4.76, 1.46], [7.58, 7.61, 2.59], [2.55, 0.3, 6.48], [6.99, 3.19, 7.08], [8.64, 2.08, 4.97], [4.7, 0.66, 3.94], [5.7, 2.69, 0.24], [8.81, 0.96, 2.51], [6.73, 0.31, 4.9]]}}, "density": {"method": "It's an input.", "g_per_cm3": 2.72}, "pressure": {"method": "The static pressure at that density, in r²SCAN+rVV10 by our DFT code.", "known_error": "It was within 1.5 GPa of VASP's in 19 films. It depends on the quench, and isn't a prediction of a deposited film's stress.", "gpa": 6.6}, "thermal_conductivity": {"method": "Calculated by the harmonic theory of Allen and Feldman, in r²SCAN+rVV10 without spin, by our plane-wave PAW DFT code. That relaxed the cell's atoms again at its volume, to 0.003 eV/Å, and found its force constants by perturbation theory, at 500 eV and the k-point (¼, ¼, ¼). They were interpolated to 4×4×4 wavevectors, with the long-ranged forces of the Born charges. A mode's diffusivity sums its couplings to the others by the heat flux, and we gave that sum's delta function a Gaussian's standard deviation of 2.5 meV, which is four spacings of the lower half of the modes. The modes have Bose–Einstein statistics, and the structure is frozen at every temperature. Anharmonicity, the long free paths of sound waves, any electrons' heat and a film's interfaces are left out.", "known_error": "It failed its check, and can read far too low. For 17 films of silicon nitride, silicon and carbon at room temperature, it gave a median 0.7 of the measured value, and 0.4 to 1.0 for eight in ten. It told them apart no better than one constant does. Hydrogenated silicon came out at a third of the measured value, and a bulk diamond-like carbon at under a tenth. Three carbon films read 0.8 to 1.5 at room temperature, and 0.4 to 0.9 at 100 K.", "cautions": ["Some of these results are doubtful; see the notes after them."], "at_300_k_w_per_m_k": 1.97, "along_x_y_and_z_at_300_k_w_per_m_k": [2.23, 2.27, 1.41], "by_temperature_w_per_m_k": {"100 K": 0.471, "150 K": 0.888, "200 K": 1.3, "250 K": 1.67, "300 K": 1.97, "400 K": 2.41, "500 K": 2.69, "600 K": 2.88}, "notes_on_the_results": {"cautions": ["In this cell, halving or doubling the Gaussian changes the value at 100 K by 31%."]}}, "dielectric_response": {"method": "Perturbation theory in r²SCAN+rVV10 by our DFT code, on a shifted 2×2×2 mesh, with the ions' part from the harmonic modes at Γ. One soft mode can dominate that part in a cell.", "known_error": "These weren't checked against measurements, and defect levels in a quenched cell's gap can inflate them. In 16 cells the electronic constant was a median 7% above that of a method in VASP, and the static one 11%.", "electronic_dielectric_constant": 13.9, "static_dielectric_constant": 19.5, "mean_born_charges_e": {"B": 1.49, "C": -0.54, "N": -2.42}}, "run_times": ["r²SCAN+rVV10 relaxation, perturbation theory with a field and Allen–Feldman sums in our DFT code (100 atoms): 345 s on 16 vCPUs (AMD EPYC)."]}